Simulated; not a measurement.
{"formula": "MgTiIrAl", "space_group": "F-43m", "property": "point defect", "of": {"defect": "Ge on Al's site"}, "method": {"name": "r²SCAN supercell at one k-point, searched from several starting structures in PBEsol, corrected for its size, and set against HSE06's band edges", "program": "VASP 6.6.1, with our DFT code for the band edges and the permittivity, and pydefect 0.10.1 for the correction"}, "notes": ["Charges from +1 to −1 were calculated, in a supercell of 52 atoms whose images lie 9.8 Å apart. There, at one mean-value k-point, away from Γ, VASP relaxed ten defect structures with PBEsol, and then, with r²SCAN, the best at each charge that the defect held. A relaxation stops, often at its first step in the second functional, once it is predicted to gain under 4 meV more in the first or 8 meV in the second, and that gain is counted. One that runs out of steps may have up to 50 meV left. The size correction (after Kumagai and Oba) uses a static permittivity of 36.", "Only the nearest neighbours are listed, so longer bonds may be left out.", "The remaining notes are on the crystal's structure and ground state.", "In an intermetallic compound, boride, carbide or silicide of a transition metal, the gap in r²SCAN can be too wide as well as too narrow."], "caution": "Some of these results are doubtful; see the notes after them.", "structure": {"cell": {"a": 6.215}, "sites": [["Mg", "4a", 0, 0, 0], ["Ti", "4c", 0.25, 0.25, 0.25], ["Ir", "4b", 0.5, 0.5, 0.5], ["Al", "4d", 0.75, 0.75, 0.75]], "relaxed_in": "r²SCAN", "starting_structure": "a calculated one from the Open Quantum Materials Database"}, "values": {"host_band_gap_eV": 1.62, "stable_charges": [1, 0], "transition_levels": [{"charges": "+1/0", "above_valence_band_eV": 1.61, "below_conduction_band_eV": 0.01, "kind": "shallow donor"}], "formation_energy_with_fermi_level_at_valence_band_top_eV": {"+1": 0.38, "0": 1.99}, "formation_energy_with_fermi_level_in_mid_gap_eV": 1.19, "growth_for_these_energies": {"favours_the_defect": "most", "chemical_potentials_from_elements_at_0_K_eV": {"Ge": -0.97, "Al": -0.76}, "in_equilibrium_with": ["the phases into which the crystal would decompose, in its place", "solid Mg₄₄Ir₇ from the Materials Project", "solid Mg₂IrAl from Alexandria", "solid Ti₁₃Ir₈Al₉ (structure by analogy)", "solid Ir₂TiAl from OQMD", "solid Mg₂Ge from the Materials Project"]}}, "ground_state": {"method": "r²SCAN", "program": "our DFT code", "energy_above_hull_meV_per_atom": 7, "magnetic_order": "none"}, "notes_on_the_results": {"notes": ["Aligned by the mean electrostatic potential, HSE06's valence-band top lies 0.18 eV below r²SCAN's, and its conduction-band bottom 0.32 eV above r²SCAN's, whose gap is 1.12 eV with the supercell's settings. These values leave out spin–orbit coupling, which narrows the ground state's gap by 0.07 eV. Unless it is said below, a deep level stays put while those edges move, so its depth changes by that edge's shift.", "The level (+1/0) is shallow: no deeper state of its electron was found by a search that began in PBEsol, and a hydrogen-like model with a calculated band mass of 0.88 free-electron masses binds it by under 0.01 eV.", "At a charge of +1, it has 4 Ir at 2.70 Å, 4 Mg at 2.70 Å and 6 Ti at 3.11 Å, where Al had 4 Mg at 2.69 Å, 4 Ir at 2.69 Å and 6 Ti at 3.11 Å.", "These energies put the crystal 7 meV per atom above its competing phases of other formulas, which is within the functional's error, so it is taken as level with them, which narrows the chemical potentials' range or fixes them.", "This method can miss carriers that trap themselves on low-spin Co in its oxides, so it may miss one on Ir here, and a shallow level may in truth be deep. At a charge of −1 the extra electrons spread widely from each of the search's usual starting structures that settled in PBEsol, whose conduction band lies too low. So four distorted starting structures were relaxed again at a k-point where that band lies 0.14 eV higher. None gave a settled structure with those electrons localised in the gap. A DX centre isn't ruled out."], "on_the_method": {"known_error": "Twenty donors' levels were 0.15 eV from measured ones on average, but the seven deeper than 0.1 eV were 0.4 off and the worst 1.4; formation energies were 0.5 eV off for Schottky and Frenkel pairs, nearly all in halides, and a like calculation of neutral oxygen vacancies was 0.8 eV off."}}, "run_times": {"this_property": ["Our DFT code, r²SCAN single point (4 atoms, 6×6×6 k-mesh): 4 s on 4 vCPUs (Intel Xeon).", "Our DFT code, HSE06 single point with band energies (4 atoms, 6×6×6 k-mesh, bands at 2 k-points): 13 s on 16 vCPUs (Intel Xeon).", "Our DFT code, r²SCAN single point with band energies (4 atoms, 7×7×7 k-mesh, bands at 4 k-points): 5 s on 4 vCPUs (Intel Xeon).", "Our DFT code, r²SCAN DFPT Γ-point phonons, permittivity and Born charges with their ground state (4 atoms, 7×7×7 k-mesh, further k-points of its own for the field's response): 17 s on 4 vCPUs (Intel Xeon).", "pydefect, finite-size charge corrections, 9 runs: 2 to 3 s each on 4 vCPUs (Intel Xeon), summing to 23 s.", "Its runs, timed or not, include those on the perfect crystal, and any on an element, but not those behind its hull of competing phases."]}}